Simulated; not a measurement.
{"formula": "ScNb4Mn5", "space_group": "P4/mmm", "property": "electric field gradients and quadrupole couplings", "method": {"name": "r²SCAN", "program": "dft", "known_error": "In our tests on 74 crystals, none a known magnet or with a U, 83 quadrupole couplings lay typically 10% from the measured ones, but small ones can be far off, and in four salts with nearly degenerate d orbitals Fe's Mössbauer splittings were mostly 1.6 to 3 times too large."}, "notes": ["The gradients are for atoms at rest. Vzz is the tensor's principal value of largest size. A coupling is the size of eQVzz/h, for the isotope's tabulated quadrupole moment Q (Stone, IAEA, INDC(NDS)-0833, 2021). A site's number counts its element's sites in the structure's order.", "The gradients are those of the magnetic state, whose order, uneven filling of the orbitals or slight distortion can give a site a gradient or an asymmetry that the structure's symmetry forbids. Where it makes a site's atoms differ, the largest is given. An NQR line leaves out the hyperfine field of that order, which would split it.", "The remaining notes are on the crystal's structure and ground state.", "r²SCAN can give a metal moments that are too large, or that the real one lacks, and can choose the wrong order.", "r²SCAN's large moments on Mn made several metals' volumes over 5% too large in our tests."], "caution": "Some of these results are doubtful; see the notes after them.", "structure": {"cell": {"a": 3.065, "c": 16.449}, "sites": [["Sc", "1a", 0, 0, 0], ["Nb", "2g", 0, 0, 0.2227], ["Nb", "2g", 0, 0, 0.4078], ["Mn", "1d", 0.5, 0.5, 0.5], ["Mn", "2h", 0.5, 0.5, 0.1218], ["Mn", "2h", 0.5, 0.5, 0.3141]], "relaxed_in": "r²SCAN", "starting_structure": "a guess, made by putting other elements into a known structure and scaling its cell"}, "values": {"sites": {"Sc": {"Vzz_1e21_V_per_m2": -1.37, "asymmetry": 0.0, "isotope": "45Sc", "quadrupole_coupling_size_MHz": 7.3, "highest_NQR_line_MHz": 1.56}, "Nb1": {"Vzz_1e21_V_per_m2": 2.42, "asymmetry": 0.0, "Vzz_axis": "along c", "isotope": "93Nb", "quadrupole_coupling_size_MHz": 18.7, "highest_NQR_line_MHz": 3.12}, "Nb2": {"Vzz_1e21_V_per_m2": -0.36, "asymmetry": 0.0, "Vzz_axis": "along c", "isotope": "93Nb", "quadrupole_coupling_size_MHz": 2.76, "highest_NQR_line_MHz": 0.46}, "Mn1": {"Vzz_1e21_V_per_m2": -0.42, "asymmetry": 0.0, "isotope": "55Mn", "quadrupole_coupling_size_MHz": 3.31, "highest_NQR_line_MHz": 0.994}, "Mn2": {"Vzz_1e21_V_per_m2": -0.15, "asymmetry": 0.0, "isotope": "55Mn", "quadrupole_coupling_size_MHz": 1.21, "highest_NQR_line_MHz": 0.363}, "Mn3": {"Vzz_1e21_V_per_m2": -0.71, "asymmetry": 0.0, "isotope": "55Mn", "quadrupole_coupling_size_MHz": 5.68, "highest_NQR_line_MHz": 1.7}}}, "ground_state": {"method": "r²SCAN", "program": "dft", "energy_above_hull_meV_per_atom": 104, "magnetic_order": "ferromagnetic"}, "notes_on_the_results": {"notes": ["By Löwdin's projections, Nb1's d orbitals hold 4.46 electrons, and dxy + dx²−y² − (dxz + dyz)/2 − dz² is +0.01, with z along the axis of Vzz; Nb2's d orbitals hold 4.35 electrons, and dxy + dx²−y² − (dxz + dyz)/2 − dz² is −0.01, with z along the axis of Vzz. These counts move charge from anions to cations, so they compare only between sites with like neighbours, and to about 0.03 electron. A positive imbalance makes Vzz more positive, but uneven p orbitals, which aren't counted, often outweigh it.", "At Sc, Mn1, Mn2 and Mn3, a coarser mesh of k-points may change the gradient by up to a quarter, or by 0.04 × 10²¹ V/m² where it is small."]}, "run_times": {"this_property": ["r²SCAN single point with electric field gradients, 2 runs (10 atoms, spin-polarised): 68 s (1,350 k-points) and 1.9 min (2,646 k-points) on 16 vCPUs (AMD EPYC).", "r²SCAN single point (10 atoms, 576 k-points, spin-polarised): 1.9 min on 4 vCPUs (AMD EPYC).", "Together these used 56 vCPU-minutes."]}}